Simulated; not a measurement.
{"formula": "InVO4", "space_group": "P2/c", "property": "surface energy and band edges", "of": {"face": "(1 1 -1)", "termination": "2 O, with O at 0.33 Å beneath it as cut"}, "method": {"name": "r²SCAN on a slab, with HSE06 for the band edges that are marked so", "program": "dft", "known_error": "In our tests on ten faces, ionisation energies were on average 0.4 eV off in HSE06 and 0.8 in r²SCAN, and up to 1.1 and 1.7 too low (MgO), and seven faces' affinities 0.3 and 0.4 eV off on average, and up to 0.9 and 1.2; the surface energy is untested."}, "notes": ["The cut breaks 9.0 In–O (2.08 to 2.30 Å) and 4.5 V–O (1.85 Å) bonds per nm², for the two new faces together.", "The slab is bare and stoichiometric. A learned potential (PET-OMat) chose its cut and starting positions, from which r²SCAN relaxed it, with its middle held. A reconstruction may have been missed.", "The remaining notes are on the crystal's structure and ground state.", "A real form can lie above another if it is made at high pressure or temperature. DFT can also misrank two forms, as r²SCAN puts rutile above anatase, and hcp Co above bcc.", "The gap in r²SCAN is typically 20 to 30% too narrow, by our tests."], "values": {"surface_energy_J_per_m2": 0.81, "ionisation_energy_eV": 7.52, "electron_affinity_eV": 5.54, "ionisation_energy_hse06_eV": 8.21, "electron_affinity_hse06_eV": 5.17, "gap_at_face_eV": 1.98, "tensile_surface_stress_averaged_over_directions_N_per_m": 2.2, "outer_atoms_move_out_from_slab_middle_A": {"O": -0.01}}, "structure": {"cell": {"a": 4.737, "b": 5.632, "c": 4.942, "beta": 92.15}, "sites": [["In", "2e", 0, 0.2005, 0.25], ["V", "2f", 0.5, 0.6809, 0.25], ["O", "4g", 0.2515, 0.1235, 0.611], ["O", "4g", 0.2897, 0.4032, 0.0441]], "relaxed_in": "r²SCAN", "starting_structure": "a calculated one from the Materials Project", "slab": {"atoms": 72, "thickness_A": 17.8, "surface_cell": {"a": 6.72, "b": 7.36, "gamma": 115.9}}}, "ground_state": {"method": "r²SCAN", "program": "dft", "energy_above_hull_meV_per_atom": 57, "magnetic_order": "none"}, "notes_on_the_results": {"notes": ["The remaining notes are on the crystal's structure and ground state.", "The crystal lies 57 meV per atom above another structure of this formula, a measured one (COD 2106117) in space group Cmcm."]}, "run_times": {"this_property": ["The learned potential PET-OMat, first guess at the structure, which DFT may not use (12 atoms): 12 s on 4 vCPUs (AMD EPYC).", "The learned potential PET-OMat, screening and relaxations of candidate slabs, 3 runs (at most 128 atoms): from 1.8 min (1 face) to 8.5 min (14 faces) on 16 vCPUs (AMD EPYC), summing to 13 min.", "r²SCAN relaxation in a fixed cell, 10 runs (cell with vacuum): from 10 s (24 atoms, 16 k-points, 6 steps) to 35 s (60 atoms, 12 k-points, 10 steps) on 16 vCPUs (AMD EPYC), summing to 3.6 min.", "r²SCAN single point, 10 runs: from 9 s (12 atoms, 100 k-points) to 27 s (48 atoms, 4 k-points, cell with vacuum) on 4 vCPUs (AMD EPYC), summing to 2.7 min.", "r²SCAN single point, 8 runs (cell with vacuum): from 10 s (36 atoms, 20 k-points) to 27 s (60 atoms, 20 k-points) on 16 vCPUs (AMD EPYC), summing to 2.2 min.", "r²SCAN single point with band energies, 5 runs (cell with vacuum): from 20 s (36 atoms, 25 k-points, bands at 38 k-points) to 53 s (60 atoms, 20 k-points, bands at 38 k-points) on 16 vCPUs (AMD EPYC), summing to 3.0 min.", "r²SCAN single point with band energies, 2 runs (12 atoms, bands at 1 k-point): 6 s (54 k-points) and 7 s (72 k-points) on 4 vCPUs (AMD EPYC).", "HSE06 single point with band energies (12 atoms, 72 k-points, bands at 2 k-points): 21 s on 16 vCPUs (AMD EPYC).", "HSE06 single point, 5 runs (cell with vacuum): from 60 s (24 atoms, 9 k-points) to 5.9 min (36 atoms, 9 k-points) on 16 vCPUs (AMD EPYC), summing to 18 min.", "Together these used 11 vCPU-hours.", "These runs were for 5 cuts of its faces together."]}}